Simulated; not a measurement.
{"formula": "NbVCTe2", "space_group": "P3m1", "property": "optical response and colour of a metal", "method": {"name": "r²SCAN+rVV10", "program": "dft", "known_error": "In our tests on 21 metals, its reflectance near 633 nm missed the measured one by 4 percentage points in the median, but by 19 to 28 in copper, TiN and AuAl₂, and in an earlier test by 38 in VN."}, "notes": ["The spectrum is that of independent particles, without local fields or spin–orbit coupling. The free electrons' damping isn't calculated, but taken as 0.1 eV. The transitions between bands are smeared by 0.1 eV, and their lifetimes, which would smooth peaks and dips, are left out.", "A reflectance is a flat surface's at normal incidence, and the colour is that of its mirror reflection in daylight. They and ε are means over polarisations. The film is free-standing and has that mean ε, and the sunlight is AM1.5G. The sphere is far smaller than the wavelength, and a value for a range is a mean over photon energy. The dip is the lowest clear local minimum from 390 to 750 nm, and its place is only rough.", "Local fields would change ε most for light polarised perpendicular to its layers.", "The lowest plasmon is taken as the first energy at which ε₁ rises through zero with an ε₂ under 2, or under 5 if that zero is sharp. The strongest peak of energy loss can lie far higher. Over 8 eV ε₁ often grazes zero, so the plasmon can be many eV wide, and another zero could have counted. Its energy hasn't been tested against measurement."], "values": {"unscreened_plasma_energy_of_free_electrons_eV": 1.99, "least_unscreened_plasma_energy_over_polarisations_eV": 0.81, "polarisation_of_plasmon_and_onset": "across c", "lowest_plasmon_eV": 19.67, "interband_onset_eV": null, "reflectance_percent": {"450 nm": 50, "550 nm": 45, "633 nm": 45, "650 nm": 45}, "permittivity_at_633_nm": {"ε1": 12, "ε2": 16}, "dip_in_reflectance": {"wavelength_nm": 520, "reflectance_percent": 42}, "interband_ε2": {"0.5 eV": 44, "0.75 eV": 34, "1 eV": 22, "1.25 eV": 18, "1.5 eV": 18, "2 eV": 16, "3 eV": 17, "5 eV": 8.5}, "colour_CIELAB": {"L*": 73, "a*": 3, "b*": -5, "C*": 6}, "sunlight_absorbed_by_an_opaque_piece_percent": 50, "daylight_through_a_10_nm_film_percent": 26, "width_of_hyperbolic_range_eV": 0.0, "absorption_of_a_small_sphere_in_water_um2_per_um3": {"400 to 700 nm": 10, "700 to 1350 nm": 4.7}, "mean_interband_ε2_from_800_to_2500_nm": 26}, "structure": {"cell": {"a": 3.336, "c": 9.673}, "sites": [["Nb", "1a", 0, 0, 0], ["V", "1b", "1/3", "2/3", 0.2179], ["C", "1c", "2/3", "1/3", 0.1181], ["Te", "1a", 0, 0, 0.4153], ["Te", "1b", "1/3", "2/3", 0.7871]], "relaxed_in": "r²SCAN+rVV10", "starting_structure": "a calculated one from the Open Quantum Materials Database"}, "ground_state": {"method": "r²SCAN+rVV10", "program": "dft", "energy_above_hull_meV_per_atom": 88, "magnetic_order": "none"}, "notes_on_the_results": {"notes": ["The free electrons' plasma energy is 1.99 eV (2.4 across c and 0.8 along c). The plasmon is given for light polarised across c, where the crystal conducts best. That polarisation's ε₁ first rises through zero at 0.49 eV, but with an ε₂ of 67 that is too damped to count as a plasmon. The lowest zero that is sharp, or has little loss, is the plasmon at 19.67 eV.", "Up to 8 eV, the mean ε₂ of the transitions between bands has local peaks of 22 at 2.7 eV and 8.4 at 7.2 eV. For light polarised across c, the ε₂ of the transitions between bands is already over 1 at 0.3 eV, the lowest energy that is looked at, so no onset is given. A clear window, in which it stays under 1 just above the plasmon, is looked for only where the plasmon lies under 5 eV.", "At 633 nm, depending on the polarisation, it reflects 42% across c and 51% along c, a contrast of 9 points.", "Between 0.5 and 5 eV, a small sphere of it in water absorbs with its most prominent peak at 2.32 eV, where its cross-section for each volume is 10 μm² per μm³ and ε is 7.3 + 13i for the polarisation that absorbs most. By 5 eV that cross-section has risen further, to 58. The sphere's plasmon needs ε₁ near −3.5 and a small ε₂.", "From 4.03 eV to 5.93 eV, ε₁ is negative for one polarisation and positive for another, and that is the widest of several such stretches. But to count as hyperbolic it has to be larger in size than ε₂ in both, and no such range is 0.05 eV wide. Within that stretch it comes nearest at 4.47 eV, where ε is −4.3 + 12i across c and 3.0 + 8.1i along c."]}, "run_times": {"this_property": ["r²SCAN+rVV10 single point with independent-particle optics (5 atoms, 845 k-points, 70 bands, k·p interpolation between the k-points): 59 s on 4 vCPUs (AMD EPYC)."]}}